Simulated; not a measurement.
{"formula": "RbLi2Cd2F7", "space_group": "I4/mmm", "property": "effective masses", "method": {"name": "r²SCAN without spin–orbit coupling or phonons, as the bare bands' conductivity masses, averaged over each edge's carriers at 300 K", "program": "The DFT code and BoltzTraP2 26.3.1", "known_error": "In our tests against HSE06 with spin–orbit coupling, r²SCAN's mean masses were 8% off for the electrons of 12 semiconductors and 13% off for the holes of nine, which were mostly too light."}, "notes": ["A carrier's mass is the harmonic mean over directions.", "The distance to the next band is the least at one k-point, among the states within 0.1 eV of the edge.", "Values are capped at 50 mₑ. A heavier mass is only rough, and the interpolation's noise can make it far too light.", "Coordinates of k are in the reciprocal axes of the conventional cell.", "The remaining notes are on the crystal's structure and ground state.", "The gap of a halide in r²SCAN is typically 25 to 35% too narrow, by our tests."], "values": {"electron_mass_mₑ": 0.53, "electron_masses_by_direction_mₑ": {"in the ab plane": 0.5, "along c": 0.6}, "electron_density_of_states_mass_mₑ": 0.52, "effective_density_of_conduction_states_at_300_K_per_cm3": 9.5e+18, "conduction_bottom_at": "Γ", "distance_to_the_next_conduction_band_eV": 1.81, "hole_mass_mₑ": 1.1, "hole_masses_by_direction_mₑ": {"in the ab plane": 0.71, "along c": "over 50"}, "hole_density_of_states_mass_mₑ": 3.5, "effective_density_of_valence_states_at_300_K_per_cm3": 1.7e+20, "valence_top_at": "zone-boundary point k = (0.5, 0.5, 0)", "distance_to_the_next_valence_band_eV": 0.0}, "structure": {"cell": {"a": 4.368, "c": 17.7}, "sites": [["Rb", "2a", 0, 0, 0], ["Li", "4d", 0, 0.5, 0.25], ["Cd", "4e", 0, 0, 0.3761], ["F", "2b", 0, 0, 0.5], ["F", "4e", 0, 0, 0.2518], ["F", "8g", 0, 0.5, 0.1308]], "relaxed_in": "r²SCAN", "starting_structure": "a calculated one from the Alexandria database"}, "ground_state": {"method": "r²SCAN", "program": "dft", "energy_above_hull_meV_per_atom": 83, "magnetic_order": "none"}, "notes_on_the_results": {"notes": ["Holes, whose edge lies at the zone-boundary point k = (0.5, 0.5, 0): 0.71 mₑ in the ab plane and 39000 along c, with a harmonic mean of 1.06. Their density-of-states mass, with all bands and valleys, is 3.53 mₑ. Two bands meet at the edge, to within 5 meV."]}, "run_times": {"this_property": ["r²SCAN single point with band energies, 2 runs (12 atoms, 64 k-points): 8 s (bands at 1 k-point) and 10 s (bands at 48 k-points) on 4 vCPUs (Intel Xeon).", "r²SCAN single point with band energies, 4 runs (12 atoms, 64 k-points): from 10 s (bands at 320 k-points) to 13 s (bands at 190 k-points) on 16 vCPUs (Intel Xeon), summing to 46 s.", "BoltzTraP2, band interpolation and Boltzmann transport (12 atoms, 4 bands, 360 irreducible k-points): 5 s on 4 vCPUs (AMD EPYC).", "Together these used 14 vCPU-minutes."]}}